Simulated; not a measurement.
{"formula": "BiIn2SbTe4", "space_group": "P2/m", "property": "lattice thermal conductivity", "of": {"temperature_K": 300}, "method": {"name": "the phonons' Boltzmann equation with three-phonon, four-phonon and isotope scattering but none by electrons, and wave-like tunnelling between branches, on forces from r²SCAN+rVV10", "program": "The DFT code, phono3py 4.13 and FourPhonon 1.3, with our own scripts for the force constants", "known_error": "In our test of r²SCAN near 300 K on 44 crystals that are bonded in three dimensions, it lay typically 13% above single crystals' measured values and 50% above polycrystals', and one in ten was off by a factor of 2. None of those was a metal or a magnet, or held hydrogen."}, "notes": ["Bi and Sb are ordered here on sites with like surroundings, over which a real sample may mix them at random. The conductivity is the ordered model's. Scattering by disorder is left out, so the disordered alloy's may be several times lower, above all where it mixes unlike masses.", "The conductivity is a mean over directions, for the perfect lattice as it is at 0 K, whether or not that survives to this temperature.", "The force constants were fitted to the forces in 178 randomly displaced supercells, without the long-range forces of Born charges, which need a gap.", "The strongest bonds set the cubic forces' share, which says little of a loosely held atom.", "The carriers' medians are weighted by the heat that each mode carries, and that of the free path needn't be the product of the other two. These medians follow whichever modes still carry the heat, so more scattering can raise them.", "Branches are counted from the lowest at each wavevector.", "The phonons' mesh has 1,377 wavevectors, and a listed mode's share of the heat is that of all its equivalent wavevectors together. The modes nearest Γ also stand for the longer waves that the mesh misses, so their shares, and those of the lowest frequencies, depend on the mesh. The four-phonon rates are sampled at random, so the lifetime and share of a mode that is scattered mostly that way can be far off.", "Tunnelling between branches is in the conductivity, and is left out of the shares of the heat and of the medians.", "An element's sites are numbered in the order in which the structure lists them.", "The heat capacity and the diffusivity too are the vibrations' alone.", "The supercells' electrons are smeared by 0.2 eV, which weakens any anomaly that comes from the Fermi surface.", "Wavevectors q are in the reciprocal axes of the conventional cell.", "The vibrations are calculated without spin–orbit coupling, which can shift them with such heavy atoms."], "caution": "The crystal's structure or ground state is in some doubt; see the notes after the results.", "values": {"conductivity_W_per_m_K": 1.4, "conductivity_by_axis_W_per_m_K": {"a": 1.4, "b": 1.5, "c": 1.2}, "principal_conductivities_W_per_m_K": [1.1, 1.4, 1.5], "isotopically_pure_conductivity_W_per_m_K": 1.4, "conductivity_in_100_nm_grains_W_per_m_K": 1.2, "conductivity_by_axis_within_one_100_nm_grain_W_per_m_K": {"a": 1.2, "b": 1.4, "c": 1.1}, "frequency_below_which_heat_is_carried_in_100_nm_grains_cm-1": {"50%": 38, "90%": 80}, "percent_of_heat_by_the_lowest_three_branches_in_100_nm_grains": 61, "lattice_thermal_diffusivity_mm2_per_s": 1.1, "isochoric_heat_capacity_MJ_per_m3_K": 1.28, "heat_carriers": {"median_free_path_nm": 8.9, "median_speed_km_per_s": 1.5, "median_lifetime_ps": 5.4, "percent_of_heat_capacity_that_carries_half_the_heat": 3.8}, "frequency_below_which_heat_is_carried_cm-1": {"50%": 35, "90%": 77}, "percent_of_heat_by_frequency_cm-1": {"0 to 10": 3, "10 to 20": 16, "20 to 30": 20, "30 to 40": 21, "40 to 50": 15, "50 to 60": 6, "60 to 70": 5, "70 to 80": 5, "80 to 90": 3, "90 to 100": 2, "over 100": 3}, "percent_of_heat_by_branch": {"1": 28, "2": 22, "3": 15, "4": 6, "5": 5, "6": 4, "7 to 24": 21}, "modes_that_carry_the_most_heat": [{"branch": 3, "at": "q = (1/9, 0, 0)", "equivalent_wavevectors": 2, "frequency_cm-1": 14, "speed_km_per_s": 2.8, "lifetime_ps": 38, "percent_of_heat": 1.1}, {"branch": 3, "at": "q = (0, 0, 1/9)", "equivalent_wavevectors": 2, "frequency_cm-1": 13, "speed_km_per_s": 2.6, "lifetime_ps": 33, "percent_of_heat": 0.9}, {"branch": 1, "at": "q = (1/9, 0, −1/9)", "equivalent_wavevectors": 2, "frequency_cm-1": 6, "speed_km_per_s": 1.2, "lifetime_ps": 160, "percent_of_heat": 0.8}, {"branch": 2, "at": "q = (1/9, 1/17, 0)", "equivalent_wavevectors": 4, "frequency_cm-1": 13, "speed_km_per_s": 3.2, "lifetime_ps": 13, "percent_of_heat": 0.8}, {"branch": 2, "at": "q = (0, 1/17, 1/9)", "equivalent_wavevectors": 4, "frequency_cm-1": 13, "speed_km_per_s": 3.1, "lifetime_ps": 12, "percent_of_heat": 0.8}, {"branch": 3, "at": "q = (0, 1/17, 0)", "equivalent_wavevectors": 2, "frequency_cm-1": 14, "speed_km_per_s": 3.1, "lifetime_ps": 21, "percent_of_heat": 0.6}, {"branch": 3, "at": "q = (1/9, 1/17, 0)", "equivalent_wavevectors": 4, "frequency_cm-1": 24, "speed_km_per_s": 3.6, "lifetime_ps": 7.6, "percent_of_heat": 0.6}, {"branch": 1, "at": "q = (0, 1/17, 1/9)", "equivalent_wavevectors": 4, "frequency_cm-1": 6, "speed_km_per_s": 1.2, "lifetime_ps": 64, "percent_of_heat": 0.6}], "heat_capacity_weighted_anharmonic_linewidth_percent_of_frequency": 3.7, "that_linewidth_without_four_phonon_scattering_percent": 2.4, "cubic_forces_at_classical_thermal_displacements_percent_of_harmonic": 26, "four_phonon_percent_of_heat_carrying_phonons_scattering": 15, "tunnelling_percent_of_conductivity": 15}, "structure": {"cell": {"a": 7.767, "b": 4.486, "c": 7.802, "beta": 109.41}, "sites": [["Bi", "1a", 0, 0, 0], ["In", "1f", 0, 0.5, 0.5], ["In", "1g", 0.5, 0, 0.5], ["Sb", "1e", 0.5, 0.5, 0], ["Te", "2m", 0.2565, 0, 0.7588], ["Te", "2n", 0.252, 0.5, 0.2438]], "relaxed_in": "r²SCAN+rVV10", "starting_structure": "a calculated one from the Alexandria database"}, "ground_state": {"method": "r²SCAN+rVV10", "program": "dft", "energy_above_hull_meV_per_atom": 84, "magnetic_order": "none"}, "notes_on_the_results": {"notes": ["The direction of the lowest principal value lies 1° from the normal to a and b.", "In r²SCAN+rVV10 the crystal has no gap, or one of under 0.1 eV. Heat that electrons carry, which is most of a good metal's, is left out, and so is their scattering of phonons. In our test, InAs, InSb and black phosphorus, whose calculated gaps are under 0.1 eV, came within 13% of their measured conductivities. Cu, TiC and θ-TaN came within 15% of the lattice's part in published calculations that have that scattering, but W was 4 times as high. Al was about 2 to 3.5 times as high as published even without it. TiN, HfN, TaC and NbC, which were checked for their high values, were 4 to 9 times as high as published lattice parts.", "The conductivity would be 20% higher without four-phonon scattering, and 1% higher in the relaxation-time approximation.", "Our own correction for the longest sound waves, which phono3py's mesh samples poorly, gives 4% of the conductivity.", "The grains' walls are taken to scatter every phonon. The conductivity in grains includes 0.21 W/(m K) of tunnelling, which was calculated again with the walls' scattering added to the modes' widths. The values by axis within one grain include tunnelling.", "Tunnelling isn't calculated again for the mean values without four-phonon scattering and with one isotope of each element, but is held at 0.20 W/(m K).", "By the fitted force constants, the lowest optical mode at Γ is 31 cm⁻¹, moving the atoms mostly along b, with 63% of its kinetic energy on Sb and 31% on Te (22% on Te1); and the lowest mode of the waves that double the cell, at q = (1/2, 0, 1/2), is 26 cm⁻¹, moving the atoms mostly along b, with 48% of its kinetic energy on Bi, 31% on Te (31% on Te2) and 21% on In (21% on In2). Under 40 cm⁻¹ the fit can be off by tens of cm⁻¹, and can hide a weak instability. A mode can be low because its atoms are heavy, so these shares needn't show which atom is held most loosely. But a separate calculation by frozen waves gave 17 cm⁻¹ for the lowest optical mode at Γ. So at least one of the two calculations is off there, and the conductivity may be too.", "A separate calculation of its harmonic spectrum, by frozen waves, found no imaginary mode at its own wavevectors.", "The remaining notes are on the crystal's structure and ground state.", "The ground state's bands, in r²SCAN+rVV10, touch or overlap only slightly, and that functional can close a real gap.", "Spin–orbit coupling takes the ground state's density of states at the Fermi level from 0.04 to 0.09 per eV per atom."]}, "run_times": {"this_property": ["Drawing of randomly displaced supercells: 2 s on 4 vCPUs (AMD EPYC).", "r²SCAN+rVV10 single point, 182 runs: from 16 s (40 atoms, 12 k-points) to 1.9 min (40 atoms, 64 k-points) on 16 vCPUs, summing to 2.3 h.", "phono3py and FourPhonon, phonon Boltzmann transport with three-phonon scattering and randomly sampled four-phonon processes, after a fit of force constants to given forces (8 atoms, 1,377 three-phonon q-points): 8.4 min on 16 vCPUs (AMD EPYC).", "Together these used 39 vCPU-hours."]}}